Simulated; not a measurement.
{"formula": "Sr2ScGaO5", "space_group": "Ima2", "property": "point defect", "of": {"defect": "Mg on Sc's site"}, "method": {"name": "r²SCAN supercell at one k-point, searched from several starting structures in PBEsol, relaxed in VASP, given its energies by single points in our DFT code, corrected for its size, and set against HSE06's band edges", "program": "VASP 6.6.1 for the supercells' structures, with our DFT code for their energies, our DFT code for the band edges and the permittivity, and pydefect 0.10.1 for the correction", "known_error": "Twenty-four acceptors' levels were 0.26 eV from measured ones on average, and mostly too deep, and localised holes were up to 0.8 eV too deep; formation energies were 0.5 eV off for Schottky and Frenkel pairs, nearly all in halides, and a like calculation of neutral oxygen vacancies was 0.8 eV off. All those tests but the oxygen vacancies' had VASP's energies for the supercells, and not our DFT code's. The cells weren't relaxed again in our DFT code, which would usually change the energies only slightly. A capture's relaxation and emission peak are more sensitive to that."}, "notes": ["Charges from +1 to −1 were calculated, in a supercell of 90 atoms whose images lie 11.8 Å apart. There, at one mean-value k-point, away from Γ, VASP relaxed nine defect structures with PBEsol, and then, with r²SCAN, the best at each charge that the defect held. A relaxation stops, often at its first step in the second functional, once it is predicted to gain under 4 meV more in the first or 8 meV in the second, and that gain is counted. One that runs out of steps may have up to 50 meV left. The size correction (after Kumagai and Oba) uses a static permittivity of 12 to 21 by axis.", "The remaining notes are on the crystal's structure and ground state.", "The gap in r²SCAN is typically 20 to 30% too narrow, by our tests."], "caution": "Some of these results are doubtful; see the notes after them.", "structure": {"cell": {"a": 15.112, "b": 5.925, "c": 5.697}, "sites": [["Sr", "8c", 0.1116, 0.0205, 0], ["Sc", "4a", 0, 0, 0.4937], ["Ga", "4b", 0.25, 0.5722, 0.0238], ["O", "4b", 0.25, 0.6592, 0.3447], ["O", "8c", 0.012, 0.7465, 0.2459], ["O", "8c", 0.1441, 0.0663, 0.4721]], "relaxed_in": "r²SCAN", "starting_structure": "a calculated one from the Materials Project"}, "values": {"host_band_gap_eV": 4.5, "stable_charges": [0, -1], "further_charges_may_be_stable": true, "transition_levels": [{"charges": "0/-1", "above_valence_band_eV": 0.98, "below_conduction_band_eV": 3.53, "kind": "hole localised at the defect"}], "formation_energy_with_fermi_level_at_valence_band_top_eV": {"+1": null, "0": 1.04, "-1": 2.02}, "formation_energy_with_fermi_level_in_mid_gap_eV": -0.24, "growth_for_these_energies": {"favours_the_defect": "most", "chemical_potentials_from_elements_at_0_K_eV": {"Mg": -4.85, "Sc": -8.4}, "in_equilibrium_with": ["O₂ gas at 1000 K and 1 bar", "solid Sr₄Ga₂O₇ (structure by analogy)", "solid MgO from the Materials Project"]}, "unpaired_electrons": {"0": 1, "-1": 0}, "capture_of_a_carrier": {"charge_before": 0, "captures": "electron", "zero_phonon_line_eV": 3.53, "relaxation_energy_eV": 1.21, "mean_phonon_energy_meV": 57, "huang_rhys_factor": 21.2, "classical_barrier_to_nonradiative_capture_eV": 1.1, "emission_peak_if_radiative_eV": 2.31, "emission_width_at_300_K_eV": 0.69}}, "ground_state": {"method": "r²SCAN", "program": "our DFT code", "energy_above_hull_meV_per_atom": 0, "magnetic_order": "none"}, "notes_on_the_results": {"notes": ["Aligned by the mean electrostatic potential, HSE06's valence-band top lies 0.76 eV below r²SCAN's, and its conduction-band bottom 0.33 eV above r²SCAN's, whose gap is 3.41 eV with the supercell's settings. Unless it is said below, a deep level stays put while those edges move, so its depth changes by that edge's shift.", "The formation energies and levels are from single points in our DFT code with r²SCAN, at the same k-point, on the structures that VASP relaxed: the perfect cell's and the defect's at charges of +1, 0 and −1, and also as the trapped hole distorts it. The elements' energies are our DFT code's too, as the chemical potentials are. The structures, the spins, the orbitals that decide which states count and the relaxation that follows a capture are VASP's. So are r²SCAN's own gap and band edges above, and the energy by which the perfect crystal traps a carrier, which therefore compares only roughly with the energies here.", "At the level (0/−1) the hole is localised on a pair of O that were 2.83 Å apart. Its energy is taken from the orbital that it empties, in the distorted cell with that orbital filled, since r²SCAN would spread it out, and moves with the valence-band top from r²SCAN to HSE06. It isn't known whether the defect can turn positive, since no starting structure put a second hole into the first one's distortion.", "At a charge of −1, it has 6 O at 2.04 to 2.26 Å, where Sc had 6 O at 2.06 to 2.22 Å. At a charge of 0 the defect has the localised hole. It is shared by two O, which close from 2.83 to 2.52 Å and hold 46% and 35% of its orbital.", "At a charge of +1 it or the atoms near it can rearrange, but the best such structure that was found didn't come out stable: it has 6 O at 1.94 to 2.28 Å, where Sc had 6 O at 2.06 to 2.22 Å, and 2 O atoms have moved 0.7 Å off their sites, and two O have formed a bond of 1.56 Å.", "At a charge of 0 the defect can capture an electron from the conduction-band bottom, which frees 3.53 eV. The atoms then move, by 2.7 amu^½ Å in mass-weighted distance, and give 1.21 eV to phonons, so the emission peaks at 2.31 eV. Of that relaxation, 0.36 eV is the correction for the cell's size, mostly for the ions' polarisation beyond it. The motion and its forces are only those within the cell. By the forces that set off that motion, the phonons' mean energy is 57 meV, and so the Huang–Rhys factor is 21. That makes the band 0.62 eV wide at half its height in the cold, and 0.69 eV at 300 K. The two states' parabolas cross 1.1 eV up, which is the classical barrier to capture without light. Any error in HSE06's gap passes into these energies. Stiff modes rule the phonons' mean energy, so the Huang–Rhys factor is a lower bound. The electron is taken from its band's edge, though by this method it first traps itself in this crystal, by perhaps 0.18 eV, which would lower the zero-phonon line by as much. In our tests in GaN, this method's emission peaks were 0.15 to 0.9 eV too low.", "By this method a hole also traps itself in the perfect crystal, by 0.45 eV, so no more than the rest of its depth binds it to the defect.", "O₂ is taken as no richer than at 1000 K and 1 bar, and all else is at 0 K. With the Fermi level less than 2.49 eV below the conduction-band bottom its energy is below zero, so it would form until it had pushed the Fermi level back.", "Only the nearest neighbours are listed, so longer bonds may be left out. HSE06 often makes so wide a gap too narrow, by a few tenths of an eV or, in the widest, by over 2 eV, so levels may lie further from one edge or both than is given, and one just inside the true gap may be missed. The edges' error also passes into the formation energies of charged states, and of those with a shallow or localised carrier.", "With two or more holes, this defect may have a lower structure than the search found, since two O atoms can then bond, and not every pair was tried. So the values that this is likeliest to change aren't given, and the others are for the structures that were found."]}, "run_times": {"this_property": ["Our DFT code, r²SCAN single point (18 atoms, 32 k-points): 11 s on 4 vCPUs (AMD EPYC).", "Our DFT code, HSE06 single point (18 atoms, 32 k-points): 54 s on 16 vCPUs (AMD EPYC).", "Our DFT code, r²SCAN single point with band energies (18 atoms, 75 k-points, bands at 4 k-points): 16 s on 4 vCPUs (AMD EPYC).", "Our DFT code, r²SCAN DFPT Γ-point phonons, permittivity and Born charges with their ground state (18 atoms, 32 k-points, further k-points of its own for the field's response): 6.7 min on 4 vCPUs (AMD EPYC 7R43).", "pydefect, finite-size charge corrections, 15 runs: 2 to 4 s each on 4 vCPUs, summing to 44 s.", "Our DFT code, r²SCAN single point, 5 runs (90 atoms, 1 k-point): from 31 s (charged cell) to 1.7 min (spin-polarised) on 4 vCPUs (Intel Xeon), summing to 4.5 min.", "Our DFT code, r²SCAN single point with band energies (18 atoms, 75 k-points, bands at 15 k-points): 19 s on 4 vCPUs (Intel Xeon).", "Its runs, timed or not, include those on the perfect crystal, and any on an element, but not those behind its hull of competing phases."]}}